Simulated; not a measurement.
{"formula": "BaMnPF", "space_group": "P4/nmm", "property": "band gap", "method": {"name": "HSE06, without phonons or spin–orbit coupling", "program": "dft", "known_error": "In our tests on 44 magnetic insulators of 3d metals, HSE06 missed the measured gap, mostly an edge of absorption, by 0.7 eV on average, and was usually too wide."}, "notes": ["The remaining notes are on the crystal's structure and ground state.", "r²SCAN can choose the wrong magnetic order, or give one to a crystal that really has none."], "structure": {"origin_choice": 2, "cell": {"a": 4.166, "c": 9.522}, "sites": [["Ba", "2c", 0.25, 0.25, 0.3329], ["Mn", "2a", 0.75, 0.25, 0], ["P", "2c", 0.25, 0.25, 0.8593], ["F", "2b", 0.75, 0.25, 0.5]], "relaxed_in": "r²SCAN", "starting_structure": "a measured one from the Crystallography Open Database"}, "values": {"band_gap_eV": 1.92, "gap_type": "direct", "valence_top_at": "Γ", "conduction_bottom_at": "Γ", "least_direct_gap_eV": 1.92}, "ground_state": {"method": "r²SCAN", "program": "dft", "energy_above_hull_meV_per_atom": 0, "band_gap_eV": 1.23, "magnetic_order": "antiferromagnetic"}, "run_times": {"this_property": ["HSE06 single point with band energies (8 atoms, 75 k-points, bands at 2 k-points, spin-polarised): 55 s on 16 vCPUs (AMD EPYC)."]}}